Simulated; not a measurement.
{"formula": "FePd3Au", "space_group": "C2/c", "property": "Mössbauer parameters", "of": {"nucleus": "197Au"}, "method": {"name": "r²SCAN", "program": "dft", "known_error": "Those of linear gold(I) were 11 to 38% too small, and those of square-planar gold(III) up to 1.9 mm/s off, most of all where the measured one is near zero. These runs use the DFT code's usual PAW data, as the ground state did."}, "notes": ["The hyperfine field rests on the calculated magnetic order, leaves out its orbital and dipolar parts, which can be as large, and isn't given as a value. It has hardly been tested at this nucleus, and may be several times off.", "Spin–orbit coupling is left out, which can move the gradients at and beside Au. In our tests it moved some heavy elements' by next to nothing, and Bi's in Bi₂Se₃ by over half.", "The gradients are those of the magnetic state, whose order, uneven filling of the orbitals or slight distortion can give a site a gradient or an asymmetry that the structure's symmetry forbids.", "The remaining notes are on the crystal's structure and ground state.", "r²SCAN puts the magnetic metals Cr, Fe and Co too low in energy beside many of their compounds, so one that has been made can seem unstable, most of all where that element is among its competing phases.", "r²SCAN can give a metal moments that are too large, or that the real one lacks, and can choose the wrong order."], "values": {"sites": {"Au": {"isomer_shift_mm_per_s": null, "quadrupole_splitting_mm_per_s": -1.02, "Vzz_1e21_V_per_m2": -9.28, "asymmetry": 0.48, "Vzz_axis": "at 46° to its shortest bond (to Pd)", "contact_hyperfine_field_T": null}}}, "structure": {"cell": {"a": 4.776, "b": 13.852, "c": 4.777, "beta": 108.14}, "sites": [["Fe", "4e", 0, 0.1466, 0.25], ["Pd", "4e", 0, 0.5525, 0.25], ["Pd", "4e", 0, 0.7504, 0.25], ["Pd", "4e", 0, 0.9503, 0.25], ["Au", "4e", 0, 0.3485, 0.25]], "relaxed_in": "r²SCAN", "starting_structure": "a calculated one from the Alexandria database"}, "ground_state": {"method": "r²SCAN", "program": "dft", "energy_above_hull_meV_per_atom": 31, "magnetic_order": "ferromagnetic"}, "notes_on_the_results": {"notes": ["The parameters are for atoms at rest. Velocities are for the γ ray of 77.3 keV. The splitting has the sign of eQVzz, for the ground level's tabulated quadrupole moment Q of +547 mb (Stone, IAEA, INDC(NDS)-0833, 2021).", "At Au the isomer shift comes out as +2.05 mm/s.", "At Au the calculation gives a contact hyperfine field of −60.7 T, counted as positive along the crystal's net spin moment.", "By Löwdin's projections in the DFT code, Au's d orbitals hold 9.70 electrons, and dxy + dx²−y² − (dxz + dyz)/2 − dz² is −0.01, with z along the axis of Vzz. These counts move charge from anions to cations, so they compare only between sites with like neighbours, and to about 0.03 electron. A positive imbalance makes Vzz more positive, but uneven p orbitals, which aren't counted, often outweigh it.", "The isomer shift is against a source in Pt, from the density at the nucleus by a straight line that is fitted to the measured shifts of 12 sites. It misses those by nearly a fifth of their range, so the shift isn't given as a value."]}, "run_times": {"this_property": ["r²SCAN single point with electric field gradients (10 atoms, 2,700 k-points, spin-polarised): 7.4 min on 16 vCPUs (Intel Xeon).", "r²SCAN single point with electric field gradients on a coarser k-mesh as a check (10 atoms, 1,512 k-points, spin-polarised): 3.9 min on 16 vCPUs (Intel Xeon).", "r²SCAN single point (10 atoms, 675 k-points, spin-polarised): 91 s on 16 vCPUs (AMD EPYC).", "Together these used 3.4 vCPU-hours."]}}